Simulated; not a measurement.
{"property": "hyperfine couplings of a paramagnetic defect, as ESR and ENDOR would see them", "host": "polar orthorhombic HfO₂", "formula": "HfO2", "defect": "C on a site of O next to La on a site of Hf", "symbol": "C_O–La_Hf", "charge": 0, "spin_S": "1/2", "lies_on": "site 2 of O's 2 kinds (4 Hf at a mean 2.18 Å in the crystal)", "method": "Every coupling is calculated by DFT, and not measured, in the plane-wave PAW program VASP 6.6.1 (a patched build), with the tensors as in Szász, Hornos, Marsman and Gali (Phys. Rev. B 88, 075202). Each is under its method's name: the screened hybrid HSE06; DD-PBE0, an unscreened hybrid with a share of 1/ε∞ = 0.212 of exact exchange (with ε∞ from r²SCAN in our DFT code); the meta-GGA r²SCAN; or the GGA PBEsol. With less exact exchange a trapped carrier tends to spread further. The cell has 144 sites, on r²SCAN's lattice from our DFT code, with the Γ point alone, a cutoff of 400 eV and the PAW files C, Hf_sv, La_GW and O. The starting structure and the spin came from an earlier search over sites, shapes and spins, in r²SCAN and HSE06 in our DFT code. HSE06 relaxed it at that spin, aiming at forces under 0.05 eV/Å. Each method was then made self-consistent at that one structure and spin, from HSE06's orbitals. The contact term includes VASP's perturbative term for the core's polarisation at C and O, which VASP finds with a GGA's potential in every method. It leaves out the frozen core's polarisation at Hf and La. No quadrupole coupling is given for La and Hf, as the field gradient there depends too much on the PAW file or on spin–orbit coupling. The calculation is scalar-relativistic, with no spin–orbit coupling, and so has no g shift and no orbital term. It has no vibrations either. Nuclear spins, moments and abundances are from EasySpin's table, after Stone (IAEA INDC(NDS)-0658 and 0650).", "lab_check": "For nuclei other than transition-metal guests' own, the method passed its check against 73 measured couplings of 45 centres: HSE06's median error in a coupling's size was 7%, with 65 within 30%. DD-PBE0's was 7%, r²SCAN's 10% and PBEsol's 19%. HSE06's median error in 16 measured quadrupole couplings' sizes was 8%, and 58 of 71 centres had the point group of their source's model. Signs weren't checked, and many of the measured values were read from abstracts or from others' tables. Another 8 measured centres have no finished calculation.", "known_error": "In tests in HSE06 on a few centres, the largest coupling of the atom with the most spin changed by up to 7% in a cell twice as large (5 centres, in SiC, AlN, Si₃N₄ and HfO₂), by up to 3% with a higher cutoff and finer grids (9 centres), and by under 1% when relaxed further (10). In the first two of those tests, weaker couplings changed by up to 11% and 6%. All of those were at the Γ point. For five more centres in smaller cells of InGaZnO₄, In₂O₃ and ZnO, three of them at a mean-value point, the higher cutoff and finer grids changed none by over 4%. In narrower gaps the spin reaches further, and the errors are larger: for Se⁺ in Si, in PBEsol, 512 sites on a mesh changed the nearest Si's coupling by about 20%, and a weaker one by over a factor of two. Each PAW file was tested on a few small radicals or free ions, against all-electron X2C in PySCF in the same functional, with the coupling's operator by our own code. Each isotope below has VASP's error in a for the worst test with s-like spin, and for the worst with pure p or d spin, whose a comes from polarisation alone, where there was such a test. Those errors are percentages of the all-electron HSE06 value, and a positive one lies on the side away from zero. With p or d spin, much of r²SCAN's and PBEsol's difference from HSE06 in a is this error in the core's treatment, so b and the atoms' spins compare the functionals more fairly. The field gradients weren't tested in that way. Quadrupole couplings of B, Zn, Ga, Ge and In may be somewhat off. Searching 61 defects again, with three times the random moves, found a lower state at 7 of their 183 stable charges (4%).", "definitions": "Couplings are for H = S·A·I, with the state's whole spin S, and include the sign of the isotope's magnetic moment. The isotropic part a is the contact term. The axial part b is half of the dipolar principal value of largest size, so an axial tensor has a + 2b along its axis and a − b across it. At g = 2, 28.0 MHz splits a line by 1 mT. Vzz is the electric field gradient's principal value of largest size, and η is |Vxx − Vyy|/|Vzz|. In the methods other than HSE06, b and Vzz are from the principal values whose axes lie nearest to HSE06's. An atom's spin is the net spin, in electrons, of all the space that is nearer to it than to any other atom, so a vacancy's is shared among its neighbours. The parts by angular momentum are those within its PAW sphere, which misses much of a diffuse orbital and can take in some of a neighbour's. Places are in Å from the defect's middle. They and the axes are in the Cartesian frame of the primitive cell below. A small v is a vacancy.", "notes": ["In the search for starts this host's cell held electrons even around isovalent Zr, so a weakly held electron may be partly the host's own."], "structure_in_HSE06": {"in_words": "One C lies 0.89 Å from a 4-fold site of O, with 1 O at 1.41 Å, 3 Hf at 2.14 to 2.57 Å and 1 La at 2.58 Å. One La lies on a 7-fold site of Hf, with 7 O at 2.28 to 2.77 Å and 1 C at 2.58 Å. Those two atoms are 2.58 Å apart. Of the host's other atoms, these have drawn together: Hf–O from 3.25 to 2.61 Å.", "atoms_as_element_x_y_z_spin": ["C 0.68 0.89 0.64 0.60", "La -0.68 -0.89 -0.64 0.02", "O 1.19 2.15 1.03 0.13", "Hf -0.85 1.57 1.97 0.00", "Hf 1.96 1.43 -1.02 0.02", "O 0.10 -2.77 -1.67 0.00", "O -1.48 -1.94 1.32 0.00", "O -2.26 0.49 0.61 0.01", "O 0.87 0.17 -2.19 0.01", "O -1.98 0.55 -2.12 0.00", "O -2.65 -1.98 -1.61 0.00", "O 0.67 0.02 3.00 0.05", "Hf 2.17 -0.89 1.73 0.07", "O 3.23 0.43 0.38 0.01", "O 1.11 -2.40 0.85 0.01", "O 0.08 2.47 -1.61 0.03"]}, "spin_on_all_atoms_by_element": {"HSE06": {"C": 0.6, "Hf": 0.1, "La": 0.02, "O": 0.28}, "DD-PBE0": {"C": 0.59, "Hf": 0.1, "La": 0.02, "O": 0.28}, "r²SCAN": {"C": 0.59, "Hf": 0.1, "La": 0.02, "O": 0.29}, "PBEsol": {"C": 0.54, "Hf": 0.12, "La": 0.02, "O": 0.32}}, "isotopes": {"¹³C": {"I": "1/2", "γ/2π_MHz/T": 10.708, "natural_abundance_percent": 1.07, "tests_on_radicals": {"with s-like spin": {"all_electron_a_in_HSE06_MHz": 288, "VASP's_error_percent": {"HSE06": 1, "r²SCAN": 9, "PBEsol": 5}}, "with pure p spin": {"all_electron_a_in_HSE06_MHz": 83.2, "VASP's_error_percent": {"HSE06": 5, "r²SCAN": 40, "PBEsol": 19}}, "VASP's_error_in_b_in_HSE06_percent": 3}}, "¹³⁹La": {"I": "7/2", "γ/2π_MHz/T": 6.061, "Q_barn": 0.2, "natural_abundance_percent": 99.91, "tests_on_radicals": {"with pure d spin": "none", "with s-like spin": {"all_electron_a_in_HSE06_MHz": 2920, "VASP's_error_percent": {"HSE06": -8, "r²SCAN": -11, "PBEsol": -17}}, "VASP's_error_in_b_in_HSE06_percent": -2}}, "¹⁷⁷Hf": {"I": "7/2", "γ/2π_MHz/T": 1.728, "Q_barn": 3.37, "natural_abundance_percent": 18.6, "tests_on_radicals": {"with pure d spin": "none", "with s-like spin": {"all_electron_a_in_HSE06_MHz": 511, "VASP's_error_percent": {"HSE06": 10, "r²SCAN": 10, "PBEsol": 12}}, "VASP's_error_in_b_in_HSE06_percent": -7}}, "¹⁷O": {"I": "5/2", "γ/2π_MHz/T": -5.774, "Q_barn": -0.0256, "natural_abundance_percent": 0.038, "tests_on_radicals": {"with s-like spin": {"all_electron_a_in_HSE06_MHz": -275, "VASP's_error_percent": {"HSE06": 3, "r²SCAN": 15, "PBEsol": 6}}, "with pure p spin": {"all_electron_a_in_HSE06_MHz": -58.8, "VASP's_error_percent": {"HSE06": 5, "r²SCAN": 69, "PBEsol": 19}}, "VASP's_error_in_b_in_HSE06_percent": 2}}}, "about_the_shells": "No symmetry was imposed on the runs. The approximate point group has those of the crystal's operations that keep the nearby atoms within 0.07 Å (0.2 Å in a flexible network, if its bonds match), and the main spins and their couplings within 15%, in HSE06 or on a mesh if one was run. Spins and tensors are averaged over it, since the supercell and its k-point often have less symmetry than the defect. Where they split like nuclei by more than that, the group found is too low. A shell is the nuclei of one element that lie about as far from the defect's middle and whose principal values match within about 5% of the largest, by symmetry or by chance. Its values are their mean, and its place, neighbours and axis are those of one of them. Only the defect's own atoms, those with the most spin and the most strongly coupled are given, and none that lies nearly as close to the defect's image in the next cell. The values are for one frozen structure, whose spin can be gathered on fewer atoms than ESR finds. A real centre that hops or tunnels between like distortions shows their average, and one on another of the host's sites may differ.", "approximate_point_group": "C1", "shells": [{"nucleus": "¹³C", "count": 1, "role": "the defect's own and the one with the most spin in HSE06", "place_Å": "0.68 0.89 0.64", "neighbours": "1 O at 1.41 Å, 3 Hf at 2.14 to 2.57 Å and 1 La at 2.58 Å", "spin_on_each_atom": {"HSE06": 0.601, "DD-PBE0": 0.595, "r²SCAN": 0.593, "PBEsol": 0.538}, "spin_in_its_sphere_in_HSE06": {"s": 0.016, "p": 0.299}, "isotropic_a_MHz": {"HSE06": 38.4, "DD-PBE0": 36.2, "r²SCAN": 91.3, "PBEsol": 29.6}, "core's_part_of_a_in_HSE06_MHz": -64.0, "axial_b_MHz": {"HSE06": 56.6, "DD-PBE0": 56.1, "r²SCAN": 58.5, "PBEsol": 49.7}, "principal_values_in_HSE06_MHz": [151, -20.5, -15.9], "axis_of_b_in_HSE06": "0.51 -0.45 0.73"}, {"nucleus": "¹³⁹La", "count": 1, "role": "the defect's own", "place_Å": "-0.68 -0.89 -0.64", "from_the_nearest_atom_with_the_most_spin_Å": 2.58, "neighbours": "7 O at 2.28 to 2.77 Å and 1 C at 2.58 Å", "spin_on_each_atom": {"HSE06": 0.016, "DD-PBE0": 0.017, "r²SCAN": 0.016, "PBEsol": 0.021}, "spin_in_its_sphere_in_HSE06": {"p": 0.002, "d": 0.006, "f": 0.003}, "isotropic_a_MHz": {"HSE06": -16.1, "DD-PBE0": -16.0, "r²SCAN": -20.2, "PBEsol": -12.7}, "axial_b_MHz": {"HSE06": 7.43, "DD-PBE0": 7.48, "r²SCAN": 7.9, "PBEsol": 7.63}, "principal_values_in_HSE06_MHz": [-26.0, -21.1, -1.26], "axis_of_b_in_HSE06": "-0.10 0.99 -0.05"}, {"nucleus": "¹⁷⁷Hf", "count": 1, "place_Å": "2.17 -0.89 1.73", "from_the_nearest_atom_with_the_most_spin_Å": 2.57, "neighbours": "6 O at 2.05 to 2.17 Å and 1 C at 2.57 Å", "spin_on_each_atom": {"HSE06": 0.067, "DD-PBE0": 0.067, "r²SCAN": 0.066, "PBEsol": 0.067}, "spin_in_its_sphere_in_HSE06": {"s": 0.002, "p": 0.004, "d": 0.044}, "isotropic_a_MHz": {"HSE06": 55.9, "DD-PBE0": 55.1, "r²SCAN": 51.5, "PBEsol": 49.0}, "axial_b_MHz": {"HSE06": 7.96, "DD-PBE0": 7.98, "r²SCAN": 7.61, "PBEsol": 7.53}, "principal_values_in_HSE06_MHz": [71.8, 49.0, 46.9], "axis_of_b_in_HSE06": "-0.59 0.64 -0.50"}, {"nucleus": "¹⁷O", "count": 1, "place_Å": "1.19 2.15 1.03", "from_the_nearest_atom_with_the_most_spin_Å": 1.41, "neighbours": "1 C at 1.41 Å and 3 Hf at 2.27 to 2.32 Å", "spin_on_each_atom": {"HSE06": 0.13, "DD-PBE0": 0.131, "r²SCAN": 0.128, "PBEsol": 0.135}, "spin_in_its_sphere_in_HSE06": {"s": 0.002, "p": 0.099}, "isotropic_a_MHz": {"HSE06": -15.0, "DD-PBE0": -13.6, "r²SCAN": -25.9, "PBEsol": -5.37}, "core's_part_of_a_in_HSE06_MHz": 18.2, "axial_b_MHz": {"HSE06": -22.4, "DD-PBE0": -22.4, "r²SCAN": -20.8, "PBEsol": -21.8}, "principal_values_in_HSE06_MHz": [-59.8, 7.97, 6.72], "axis_of_b_in_HSE06": "0.60 -0.34 0.72", "quadrupole_coupling_eQVzz/h_MHz": {"HSE06": -7.35, "DD-PBE0": -7.3, "r²SCAN": -7.32, "PBEsol": -6.74}, "η_in_HSE06": 0.41}, {"nucleus": "¹⁷O", "count": 1, "place_Å": "0.67 0.02 3.00", "from_the_nearest_atom_with_the_most_spin_Å": 2.52, "neighbours": "4 Hf at 2.13 to 2.40 Å", "spin_on_each_atom": {"HSE06": 0.048, "DD-PBE0": 0.049, "r²SCAN": 0.05, "PBEsol": 0.054}, "spin_in_its_sphere_in_HSE06": {"s": 0.003, "p": 0.036}, "isotropic_a_MHz": {"HSE06": -22.9, "DD-PBE0": -22.3, "r²SCAN": -25.1, "PBEsol": -18.5}, "core's_part_of_a_in_HSE06_MHz": 6.0, "axial_b_MHz": {"HSE06": -7.75, "DD-PBE0": -7.81, "r²SCAN": -8.16, "PBEsol": -8.24}, "principal_values_in_HSE06_MHz": [-38.4, -15.3, -15.1], "axis_of_b_in_HSE06": "0.15 -0.35 0.92", "quadrupole_coupling_eQVzz/h_MHz": {"HSE06": -1.06, "DD-PBE0": -1.04, "r²SCAN": -1.02, "PBEsol": -0.88}, "η_in_HSE06": 0.69}, {"nucleus": "¹⁷⁷Hf", "count": 1, "place_Å": "-0.85 1.57 1.97", "from_the_nearest_atom_with_the_most_spin_Å": 2.14, "neighbours": "7 O at 1.99 to 2.61 Å and 1 C at 2.14 Å", "spin_on_each_atom": {"HSE06": 0.001, "DD-PBE0": 0.002, "r²SCAN": 0.0, "PBEsol": 0.005}, "spin_in_its_sphere_in_HSE06": {"d": -0.001}, "isotropic_a_MHz": {"HSE06": -17.4, "DD-PBE0": -17.1, "r²SCAN": -19.9, "PBEsol": -14.9}, "axial_b_MHz": {"HSE06": 1.01, "DD-PBE0": 1.01, "r²SCAN": 1.0, "PBEsol": 1.0}, "principal_values_in_HSE06_MHz": [-19.0, -17.8, -15.4], "axis_of_b_in_HSE06": "-0.20 0.05 0.98"}, {"nucleus": "¹⁷O", "count": 1, "place_Å": "0.08 2.47 -1.61", "from_the_nearest_atom_with_the_most_spin_Å": 2.81, "neighbours": "3 Hf at 2.01 to 2.22 Å", "spin_on_each_atom": {"HSE06": 0.027, "DD-PBE0": 0.028, "r²SCAN": 0.029, "PBEsol": 0.032}, "spin_in_its_sphere_in_HSE06": {"s": 0.001, "p": 0.017}, "isotropic_a_MHz": {"HSE06": -7.78, "DD-PBE0": -7.58, "r²SCAN": -9.79, "PBEsol": -6.31}, "core's_part_of_a_in_HSE06_MHz": 2.87, "axial_b_MHz": {"HSE06": -3.77, "DD-PBE0": -3.83, "r²SCAN": -4.2, "PBEsol": -4.27}, "principal_values_in_HSE06_MHz": [-15.3, -4.1, -3.9], "axis_of_b_in_HSE06": "0.21 0.77 -0.60", "quadrupole_coupling_eQVzz/h_MHz": {"HSE06": 1.91, "DD-PBE0": 1.85, "r²SCAN": 1.72, "PBEsol": 1.57}, "η_in_HSE06": 0.41}, {"nucleus": "¹⁷⁷Hf", "count": 1, "place_Å": "1.96 1.43 -1.02", "from_the_nearest_atom_with_the_most_spin_Å": 2.17, "neighbours": "6 O at 1.99 to 2.30 Å and 1 C at 2.17 Å", "spin_on_each_atom": {"HSE06": 0.022, "DD-PBE0": 0.023, "r²SCAN": 0.021, "PBEsol": 0.025}, "spin_in_its_sphere_in_HSE06": {"p": 0.001, "d": 0.02}, "isotropic_a_MHz": {"HSE06": 5.7, "DD-PBE0": 5.77, "r²SCAN": 2.43, "PBEsol": 4.49}, "axial_b_MHz": {"HSE06": 2.43, "DD-PBE0": 2.44, "r²SCAN": 2.37, "PBEsol": 2.32}, "principal_values_in_HSE06_MHz": [10.6, 3.91, 2.62], "axis_of_b_in_HSE06": "0.81 0.32 -0.49"}], "agreement_between_methods": {"about": "Each is against HSE06. The overlap is 1 − Σ|s − s′|/Σ(|s| + |s′|) over all atoms, and is 1 where their spins are the same. The counts and the mean are over the shells above that have a principal value of 5 MHz or more in HSE06, and the mean is of the changes' sizes, in the principal value whose axis lies nearest to that of HSE06's largest. DD-PBE0 has nearly HSE06's share of exact exchange in this host, so their agreement is little test.", "DD-PBE0": {"overlap_of_the_atoms'_spins": 0.99, "shells_with_the_same_sign_of_a": "8 of 8", "same_strongest_shell": true, "mean_change_in_the_largest_principal_value_percent": 1}, "r²SCAN": {"overlap_of_the_atoms'_spins": 0.99, "shells_with_the_same_sign_of_a": "8 of 8", "same_strongest_shell": true, "mean_change_in_the_largest_principal_value_percent": 19}, "PBEsol": {"overlap_of_the_atoms'_spins": 0.94, "shells_with_the_same_sign_of_a": "8 of 8", "same_strongest_shell": true, "mean_change_in_the_largest_principal_value_percent": 12}}, "host_crystal": {"space_group": "Pca2_1", "primitive_cell_Å": ["0.0000 5.0301 0.0000", "0.0000 0.0000 5.0588", "5.2461 0.0000 0.0000"], "supercell_matrix": [[-2, 1, -1], [1, -2, -1], [-1, -2, 1]], "nearest_image_Å": 12.4}, "run_times": ["a rough start in PBEsol or PBEsol+U, an HSE06 relaxation, and the couplings in HSE06 and then in the three other methods, in VASP (144 atoms): 9,909 s on 16 vCPUs (Intel Xeon)."]}